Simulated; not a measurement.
{"formula": "SiAs2", "space_group": "Pa-3", "property": "relaxed structure and ground state", "method": {"name": "PBE", "program": "dft", "in_general": "The crystal is relaxed with density functional theory in a plane-wave PAW code, using PBE, a GGA functional, with spin. DFT starts from a learned potential's guess (PET-MAD or PET-OMat) where that lies near the starting structure, and from the starting structure too where the guess goes far. A few collinear magnetic orders are tried wherever a moment survives, and the relaxation keeps the starting symmetry unless such an order lowers it. All this is at 0 K, for perfectly ordered crystals, without zero-point energy, spin–orbit coupling, a Hubbard U or long-range dispersion forces."}, "values": {"volume_Å3_per_atom": 18.94, "density_g_per_cm3": 5.2, "formation_energy_eV_per_atom": 0.043, "band_gap_eV": 0.0, "magnetic_order": "none"}, "structure": {"cell": {"a": 6.102}, "sites": [["Si", "4a", 0, 0, 0], ["As", "8c", 0.3844, 0.3844, 0.3844]], "relaxed_in": "PBE", "starting_structure": "a calculated one from the Materials Project", "before_relaxation": {"space_group": "Pa-3", "cell": {"a": 6.104}, "sites": [["Si", "4a", 0, 0, 0], ["As", "8c", 0.3843, 0.3843, 0.3843]]}}, "notes_on_the_results": {"notes": ["Relaxed SiAs₂: space group Pa-3, 12 atoms in the primitive cell, 18.94 Å³ per atom, 5.20 g/cm³", "Neighbours: Si has 6 As at 2.55 Å [SiAs₆ octahedron, angles 86 to 94°]. As has 1 As at 2.44 Å and 3 Si at 2.55 Å.", "Formation energy: 0.043 eV per atom, from Si (space group Fd-3m) and grey As (space group R-3m).", "Magnetism: no moments survive from a start with parallel spins.", "Band gap (PBE): none, so it is a metal. Its electrons could fill whole bands, but these overlap the next by at least 0.90 eV. The density of states at the Fermi level, averaged over about 0.1 eV, is 0.18 per eV per atom."]}, "run_times": {"this_calculation": ["PBE single point, 4 runs (12 atoms): from 4 s (128 k-points, light settings) to 8 s (432 k-points) on 4 vCPUs (AMD EPYC), summing to 22 s.", "PBE relaxation (12 atoms, 250 k-points, 4 steps): 8 s on 4 vCPUs (AMD EPYC).", "PBE single point with band energies (12 atoms, 250 k-points, bands at 69 k-points): 18 s on 4 vCPUs (Intel Xeon).", "Together these used 3.2 vCPU-minutes."]}}